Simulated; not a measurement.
{"material": "amorphous Hf₀.₆Si₀.₄O₂ on monolayer WSe₂", "family": "amorphous insulators on monolayer channels", "design": {"channel": "WSe2", "host": "Hf", "guest": "Si", "share": 0.4, "nitrogen": 0}, "what": "one periodic stack of amorphous Hf₀.₆Si₀.₄O₂ and monolayer WSe₂, with two interfaces", "formula": "Hf25W12H8O88Se24Si17", "method": "A stack is periodic, with one perfect trigonal prismatic sheet of 12 formula units between the two faces of a film of the insulator. The film was melted and quenched alone by the learned potential PET-MAD, with every mass set to 25 u, and four hydrogens on each face, which extra anions balance (two H₂O in an oxide). Restraints kept it within 21 Å, the anions apart, and each hydrogen on an anion near its face. That potential, with D3's dispersion, laid the sheet on the film and set the stack's height. Then r²SCAN+rVV10 relaxed its atoms for up to about eight steps at Γ, and r²SCAN at one other k-point lined up the sheet and the film's middle by the potentials at their atoms. The insulator's edges are medians over 6 cells of the glass alone, which PET-MAD quenched and r²SCAN relaxed. They are from PBE0 with 1/ε∞ of exact exchange, in one snapshot of PET-MAD's zero-point and 300 K vibrations. The sheet is cut from the 2H crystal, as r²SCAN+rVV10 relaxes that. Its edges are the free sheet's in HSE06, each moved as spin–orbit coupling moves r²SCAN's. The code is our DFT code, but for the crystal, the spin–orbit shifts and the glass's ε∞, which are VASP's.", "check_against_measurements": {"summary": "This method failed its check, against 20 barriers for holes by photoemission on MoS₂ and WS₂ of one or more layers. A change of insulator was 1.31 eV off (root mean square), where 0.5 was allowed and predicting no change gives 1.28. The values were 1.0 eV off, and the worst, one each of TiO₂ and ZnO, 2.5 eV. Three changes of channel on silica were 0.95 eV off, against 0.57. Six conduction edges by internal photoemission were from 0.4 eV too low to 1.4 eV too high. These figures are from before hydrogen was tethered to the anions in the melt. The channel's gap, which the barrier for electrons subtracts, is unchecked, as are the density, the permittivity and the bonds.", "properties": {}}, "caveats": ["The barriers rest on the dipoles of the film's faces, which the potential and the assumed amount of hydrogen set, and the standard errors leave that out. The potential feels no long-range field, and nothing keeps a film unpolarised. So a stack's barriers are for the film's middle, between faces whose own can differ by 2 eV. An insulator that is grown on a sheet may meet it quite differently, and its screening of the sheet's gap isn't included.", "A stack has a gap if r²SCAN gives it over 0.3 eV at its one k-point. The others are averaged in, and the mean is unsound if they are the majority.", "By our own rule, a cell is partly crystallised if its cations' strongest Bragg peak is over half a perfect crystal's. Glassy ones have 0.15 to 0.4 of it, and some lie between.", "The hybrid's gaps of these glasses can miss those of real films by about 2 eV either way. Silica's is 9.9 eV against a measured 8.9 (Afanas'ev and Stesmans, 2000).", "The quick quench leaves defects in some films, such as molecules of water, or silicon with under four anions."], "this_stack": {"electron_barrier_ev": 1.751, "hole_barrier_ev": 3.858, "r2scan_gap_at_one_k_point_ev": 2.311}, "mean_of_all_stacks": {"electron_barrier_ev": 1.664, "hole_barrier_ev": 3.944, "percent_with_a_gap": 100.0}, "partly_crystallised": false, "strongest_bragg_peak_of_the_cations": 0.244, "closest_pair_across_without_hydrogen": {"atoms": "Se–O", "angstrom": 3.09}, "hydrogens_on_no_anion": 0, "oxygens_with_two_or_more_hydrogens": 0, "silicons_with_under_four_anions": 0, "quench_ps": 14.7, "structure_from_learned_potential": {"lattice_angstrom": [[11.424, 0.0, 0.0], [-5.712, 9.894, 0.0], [0.0, 0.0, 26.07]], "sites_fractional": [["W", 0.1749, 0.6694, 0.053], ["Se", 0.8429, 0.3377, 0.9884], ["Se", 0.8402, 0.3348, 0.1153], ["W", 0.3425, 0.004, 0.0524], ["Se", 0.0069, 0.6691, 0.9902], ["Se", 0.0078, 0.6689, 0.1167], ["W", 0.1746, 0.1695, 0.0524], ["Se", 0.8426, 0.8366, 0.9887], ["Se", 0.8413, 0.8369, 0.1166], ["W", 0.3416, 0.5031, 0.0522], ["Se", 0.0088, 0.17, 0.9885], ["Se", 0.0081, 0.1702, 0.1162], ["W", 0.5097, 0.8374, 0.0523], ["Se", 0.1752, 0.5039, 0.9887], ["Se", 0.1753, 0.5027, 0.1161], ["W", 0.5087, 0.3363, 0.0518], ["Se", 0.1745, 0.0022, 0.989], ["Se", 0.1763, 0.004, 0.1165], ["W", 0.6758, 0.67, 0.0524], ["Se", 0.3411, 0.3362, 0.9885], ["Se", 0.342, 0.3363, 0.1158], ["W", 0.8418, 0.0031, 0.0523], ["Se", 0.5087, 0.6697, 0.9886], ["Se", 0.5089, 0.6702, 0.1155], ["W", 0.675, 0.1693, 0.0511], ["Se", 0.3418, 0.8363, 0.9894], ["Se", 0.3427, 0.8374, 0.1164], ["W", 0.8401, 0.5023, 0.0527], ["Se", 0.5076, 0.1693, 0.9877], ["Se", 0.5105, 0.1704, 0.1149], ["W", 0.0079, 0.8367, 0.0532], ["Se", 0.6752, 0.5034, 0.9884], ["Se", 0.6738, 0.5022, 0.1163], ["W", 0.0087, 0.3365, 0.0523], ["Se", 0.6758, 0.0023, 0.9878], ["Se", 0.6755, 0.0044, 0.1158], ["O", 0.1576, 0.223, 0.7367], ["O", 0.0048, 0.5126, 0.6583], ["Si", 0.325, 0.8505, 0.6995], ["O", 0.4283, 0.1485, 0.2233], ["Hf", 0.5204, 0.8779, 0.5807], ["O", 0.0777, 0.0021, 0.6858], ["O", 0.0822, 0.4463, 0.3851], ["O", 0.2848, 0.6488, 0.8362], ["O", 0.1311, 0.7147, 0.7889], ["O", 0.7849, 0.0164, 0.4299], ["O", 0.3393, 0.4027, 0.5355], ["O", 0.4418, 0.9931, 0.2947], ["O", 0.0558, 0.2096, 0.5239], ["O", 0.4569, 0.0224, 0.5752], ["Si", 0.0069, 0.3185, 0.5235], ["Hf", 0.1956, 0.6551, 0.6169], ["O", 0.5697, 0.7668, 0.6254], ["O", 0.8778, 0.6021, 0.7922], ["O", 0.0029, 0.3785, 0.5788], ["O", 0.5748, 0.3439, 0.5957], ["O", 0.0506, 0.6398, 0.4491], ["O", 0.8328, 0.6298, 0.5809], ["O", 0.3321, 0.7314, 0.5546], ["O", 0.5834, 0.2066, 0.7001], ["O", 0.386, 0.8961, 0.4519], ["O", 0.6722, 0.0586, 0.6226], ["O", 0.8269, 0.6894, 0.4601], ["O", 0.3745, 0.1857, 0.5283], ["Si", 0.165, 0.0568, 0.3947], ["O", 0.6745, 0.1856, 0.2537], ["Hf", 0.0233, 0.5987, 0.3697], ["Si", 0.4268, 0.0205, 0.788], ["O", 0.8141, 0.9982, 0.693], ["Si", 0.0028, 0.0673, 0.555], ["Hf", 0.2629, 0.0046, 0.5734], ["O", 0.0702, 0.3999, 0.8409], ["O", 0.9253, 0.9407, 0.5169], ["Si", 0.7534, 0.2912, 0.4787], ["O", 0.7729, 0.3479, 0.621], ["Hf", 0.8641, 0.303, 0.2766], ["O", 0.356, 0.9161, 0.8358], ["O", 0.2279, 0.1345, 0.4489], ["Hf", 0.7155, 0.5121, 0.6333], ["O", 0.8966, 0.4544, 0.3192], ["O", 0.911, 0.6861, 0.3669], ["O", 0.8833, 0.3741, 0.7711], ["O", 0.3051, 0.6291, 0.4367], ["Hf", 0.3573, 0.3411, 0.4686], ["Hf", 0.2868, 0.1584, 0.7074], ["O", 0.379, 0.8389, 0.644], ["O", 0.4356, 0.5724, 0.3316], ["O", 0.6062, 0.1543, 0.4877], ["Hf", 0.23, 0.7331, 0.4899], ["Hf", 0.6837, 0.33, 0.7566], ["O", 0.1978, 0.6986, 0.6978], ["Hf", 0.6063, 0.9906, 0.4467], ["O", 0.9217, 0.8944, 0.7745], ["O", 0.2175, 0.3575, 0.4212], ["O", 0.2471, 0.9387, 0.7016], ["O", 0.5949, 0.8931, 0.5108], ["O", 0.2143, 0.3947, 0.2879], ["Si", 0.2323, 0.7584, 0.8364], ["O", 0.4547, 0.5937, 0.7091], ["Hf", 0.3846, 0.3227, 0.5916], ["Hf", 0.6134, 0.3053, 0.3812], ["O", 0.4347, 0.9202, 0.7441], ["O", 0.3214, 0.4507, 0.8102], ["Hf", 0.8138, 0.7115, 0.7489], ["Hf", 0.9669, 0.0639, 0.7415], ["O", 0.2038, 0.7341, 0.3477], ["Si", 0.5207, 0.1439, 0.2703], ["Si", 0.0954, 0.8723, 0.6746], ["O", 0.4812, 0.5284, 0.4459], ["O", 0.8088, 0.249, 0.8603], ["O", 0.6645, 0.4976, 0.383], ["O", 0.7766, 0.3269, 0.4181], ["O", 0.5386, 0.2608, 0.311], ["O", 0.1432, 0.7427, 0.8872], ["Si", 0.9245, 0.2944, 0.8152], ["O", 0.3674, 0.1426, 0.6361], ["O", 0.4827, 0.2798, 0.4357], ["Hf", 0.2637, 0.4248, 0.6973], ["Si", 0.1804, 0.4752, 0.4342], ["O", 0.6496, 0.6616, 0.7867], ["O", 0.0821, 0.6459, 0.5495], ["Hf", 0.4979, 0.6618, 0.3966], ["Hf", 0.5731, 0.1791, 0.6248], ["O", 0.0075, 0.9522, 0.4035], ["Hf", 0.3765, 0.9047, 0.3611], ["O", 0.5872, 0.3865, 0.8019], ["O", 0.5274, 0.0922, 0.3961], ["Hf", 0.9106, 0.6172, 0.5146], ["O", 0.1303, 0.8399, 0.6179], ["O", 0.9315, 0.2067, 0.3182], ["Si", 0.8175, 0.0823, 0.6438], ["O", 0.3805, 0.5937, 0.2318], ["O", 0.1118, 0.4497, 0.4903], ["O", 0.8588, 0.2452, 0.4986], ["Hf", 0.1115, 0.29, 0.3464], ["O", 0.8943, 0.0586, 0.5969], ["O", 0.2442, 0.5221, 0.6385], ["Si", 0.7768, 0.6454, 0.3991], ["Hf", 0.0135, 0.5784, 0.7362], ["O", 0.1579, 0.4886, 0.7502], ["O", 0.9834, 0.7353, 0.7022], ["O", 0.4184, 0.3575, 0.7205], ["Hf", 0.8541, 0.8977, 0.4471], ["O", 0.1749, 0.158, 0.3499], ["O", 0.2518, 0.2884, 0.6465], ["O", 0.9891, 0.3724, 0.2187], ["O", 0.2648, 0.9928, 0.3893], ["O", 0.5887, 0.1309, 0.8017], ["O", 0.1351, 0.0742, 0.5782], ["O", 0.4515, 0.4147, 0.2585], ["O", 0.3598, 0.1089, 0.7716], ["O", 0.784, 0.4263, 0.5089], ["O", 0.7742, 0.4929, 0.709], ["O", 0.914, 0.1621, 0.791], ["O", 0.2211, 0.9092, 0.5062], ["O", 0.9078, 0.2415, 0.6632], ["Hf", 0.4938, 0.4829, 0.7799], ["O", 0.5281, 0.5152, 0.6242], ["O", 0.7109, 0.6766, 0.6789], ["Si", 0.211, 0.4988, 0.81], ["O", 0.5187, 0.8491, 0.3856], ["Si", 0.9204, 0.368, 0.6304], ["O", 0.709, 0.7457, 0.3945], ["Si", 0.56, 0.6476, 0.6599], ["Hf", 0.3845, 0.0799, 0.4617], ["Si", 0.3748, 0.4945, 0.2776], ["H", 0.4571, 0.6316, 0.2091], ["H", 0.4224, 0.2299, 0.2229], ["H", 0.0844, 0.4085, 0.2243], ["H", 0.4857, 0.3755, 0.2836], ["H", 0.1931, 0.8001, 0.9155], ["H", 0.9308, 0.6461, 0.8223], ["H", 0.6331, 0.1335, 0.8339], ["H", 0.8344, 0.2933, 0.8934]]}, "structure_after_r2scan": {"lattice_angstrom": [[11.424, 0.0, 0.0], [-5.712, 9.894, 0.0], [0.0, 0.0, 26.07]], "sites_fractional": [["W", 0.1765, 0.6073, 0.0522], ["Se", 0.8442, 0.2755, 0.9884], ["Se", 0.8418, 0.2719, 0.1157], ["W", 0.3444, 0.9411, 0.0518], ["Se", 0.0085, 0.6057, 0.9887], ["Se", 0.0101, 0.6076, 0.1167], ["W", 0.1767, 0.1086, 0.0521], ["Se", 0.8439, 0.7739, 0.9878], ["Se", 0.8436, 0.7745, 0.1161], ["W", 0.3433, 0.441, 0.0517], ["Se", 0.0103, 0.1081, 0.9878], ["Se", 0.0098, 0.1077, 0.1162], ["W", 0.5102, 0.7746, 0.0515], ["Se", 0.177, 0.4414, 0.9877], ["Se", 0.1772, 0.4408, 0.1161], ["W", 0.5101, 0.2736, 0.052], ["Se", 0.1767, 0.9417, 0.9889], ["Se", 0.1777, 0.9416, 0.116], ["W", 0.6774, 0.6074, 0.052], ["Se", 0.3437, 0.2745, 0.9879], ["Se", 0.3435, 0.2748, 0.1159], ["W", 0.8437, 0.941, 0.0517], ["Se", 0.5106, 0.6074, 0.9878], ["Se", 0.5107, 0.6082, 0.1153], ["W", 0.6761, 0.1065, 0.051], ["Se", 0.3428, 0.7736, 0.9877], ["Se", 0.344, 0.7747, 0.116], ["W", 0.8428, 0.4408, 0.0527], ["Se", 0.5098, 0.1076, 0.9872], ["Se", 0.5114, 0.1067, 0.1156], ["W", 0.0098, 0.7736, 0.0523], ["Se", 0.677, 0.4406, 0.9881], ["Se", 0.6758, 0.4401, 0.1166], ["W", 0.0109, 0.2746, 0.052], ["Se", 0.6771, 0.9402, 0.9872], ["Se", 0.6767, 0.9411, 0.1156], ["O", 0.1587, 0.238, 0.737], ["O", 0.0036, 0.528, 0.6588], ["Si", 0.3248, 0.8658, 0.6998], ["O", 0.4352, 0.1699, 0.2214], ["Hf", 0.5201, 0.8934, 0.58], ["O", 0.0779, 0.0178, 0.6856], ["O", 0.0835, 0.4645, 0.3851], ["O", 0.277, 0.6616, 0.8386], ["O", 0.1327, 0.7322, 0.7882], ["O", 0.7861, 0.0329, 0.4307], ["O", 0.3419, 0.4205, 0.5351], ["O", 0.4406, 0.0118, 0.2948], ["O", 0.0556, 0.2251, 0.5234], ["O", 0.4563, 0.0372, 0.575], ["Si", 0.0064, 0.3339, 0.5241], ["Hf", 0.1957, 0.67, 0.6171], ["O", 0.5694, 0.7815, 0.6243], ["O", 0.8783, 0.6183, 0.7924], ["O", 0.0055, 0.3962, 0.5794], ["O", 0.5741, 0.3586, 0.5953], ["O", 0.05, 0.656, 0.4497], ["O", 0.8328, 0.6445, 0.5817], ["O", 0.3321, 0.7473, 0.5546], ["O", 0.5815, 0.2226, 0.7], ["O", 0.3848, 0.9124, 0.4514], ["O", 0.6724, 0.0739, 0.6223], ["O", 0.8251, 0.7039, 0.461], ["O", 0.3753, 0.2019, 0.5281], ["Si", 0.1641, 0.0733, 0.3951], ["O", 0.6756, 0.2031, 0.2548], ["Hf", 0.0222, 0.615, 0.3704], ["Si", 0.425, 0.0348, 0.7891], ["O", 0.8135, 0.0119, 0.6926], ["Si", 0.0046, 0.084, 0.5552], ["Hf", 0.2633, 0.0211, 0.5731], ["O", 0.0665, 0.4112, 0.8409], ["O", 0.9272, 0.9552, 0.518], ["Si", 0.7525, 0.3065, 0.4801], ["O", 0.7724, 0.3623, 0.6209], ["Hf", 0.8653, 0.3248, 0.2757], ["O", 0.3525, 0.9309, 0.8367], ["O", 0.2289, 0.1527, 0.4489], ["Hf", 0.7144, 0.5262, 0.6335], ["O", 0.8886, 0.4665, 0.3223], ["O", 0.9124, 0.7049, 0.368], ["O", 0.88, 0.3877, 0.7714], ["O", 0.3054, 0.645, 0.4375], ["Hf", 0.3606, 0.359, 0.468], ["Hf", 0.2882, 0.1748, 0.7074], ["O", 0.3805, 0.8548, 0.6444], ["O", 0.4388, 0.5903, 0.3318], ["O", 0.605, 0.1696, 0.4883], ["Hf", 0.2307, 0.7501, 0.4899], ["Hf", 0.6809, 0.3446, 0.7571], ["O", 0.1968, 0.7144, 0.6974], ["Hf", 0.6067, 0.0077, 0.4459], ["O", 0.9214, 0.909, 0.7742], ["O", 0.2194, 0.3749, 0.4212], ["O", 0.2468, 0.9541, 0.7014], ["O", 0.5929, 0.9072, 0.5099], ["O", 0.2176, 0.4135, 0.2888], ["Si", 0.2277, 0.7738, 0.8378], ["O", 0.4554, 0.6094, 0.7087], ["Hf", 0.3841, 0.3386, 0.5913], ["Hf", 0.6171, 0.322, 0.3806], ["O", 0.433, 0.9348, 0.7449], ["O", 0.3183, 0.4674, 0.8083], ["Hf", 0.8133, 0.7261, 0.7486], ["Hf", 0.9672, 0.078, 0.741], ["O", 0.2029, 0.7499, 0.3484], ["Si", 0.5216, 0.1625, 0.2698], ["Si", 0.0951, 0.8875, 0.6745], ["O", 0.4834, 0.5459, 0.4455], ["O", 0.8037, 0.2593, 0.859], ["O", 0.6667, 0.5138, 0.3834], ["O", 0.7776, 0.3408, 0.4196], ["O", 0.5365, 0.2771, 0.3113], ["O", 0.1348, 0.7575, 0.8873], ["Si", 0.9214, 0.3069, 0.8148], ["O", 0.3673, 0.159, 0.6357], ["O", 0.4849, 0.2964, 0.4348], ["Hf", 0.2644, 0.4413, 0.699], ["Si", 0.1807, 0.4909, 0.4342], ["O", 0.6492, 0.6747, 0.7861], ["O", 0.0818, 0.6616, 0.5496], ["Hf", 0.4981, 0.6793, 0.3965], ["Hf", 0.5724, 0.1943, 0.6248], ["O", 0.0075, 0.9672, 0.406], ["Hf", 0.3759, 0.9217, 0.3608], ["O", 0.5867, 0.4004, 0.8037], ["O", 0.5284, 0.1088, 0.3961], ["Hf", 0.9104, 0.6335, 0.5152], ["O", 0.1316, 0.8567, 0.6177], ["O", 0.9339, 0.229, 0.3166], ["Si", 0.8175, 0.0975, 0.6437], ["O", 0.3841, 0.6149, 0.2325], ["O", 0.1087, 0.4637, 0.4898], ["O", 0.8556, 0.2589, 0.5015], ["Hf", 0.1114, 0.3084, 0.346], ["O", 0.8953, 0.0751, 0.5968], ["O", 0.2438, 0.5383, 0.6401], ["Si", 0.7767, 0.6622, 0.3996], ["Hf", 0.0143, 0.5943, 0.7368], ["O", 0.155, 0.5067, 0.751], ["O", 0.9834, 0.7505, 0.702], ["O", 0.4211, 0.3736, 0.7218], ["Hf", 0.8527, 0.9123, 0.4484], ["O", 0.1702, 0.1726, 0.3502], ["O", 0.2556, 0.3076, 0.6478], ["O", 0.9902, 0.4079, 0.219], ["O", 0.265, 0.0105, 0.3892], ["O", 0.5867, 0.146, 0.8019], ["O", 0.1387, 0.0953, 0.5788], ["O", 0.4541, 0.4341, 0.258], ["O", 0.3587, 0.1236, 0.772], ["O", 0.7836, 0.4427, 0.5097], ["O", 0.7708, 0.5078, 0.7096], ["O", 0.9141, 0.177, 0.7894], ["O", 0.2211, 0.9252, 0.5065], ["O", 0.9077, 0.2566, 0.6633], ["Hf", 0.4936, 0.4962, 0.7819], ["O", 0.5282, 0.5302, 0.6244], ["O", 0.7116, 0.693, 0.6784], ["Si", 0.2067, 0.5141, 0.8109], ["O", 0.5184, 0.8662, 0.3857], ["Si", 0.9205, 0.3836, 0.6307], ["O", 0.7089, 0.7624, 0.3952], ["Si", 0.5604, 0.6633, 0.6596], ["Hf", 0.3852, 0.0974, 0.4613], ["Si", 0.3773, 0.5133, 0.2774], ["H", 0.455, 0.6435, 0.2074], ["H", 0.4207, 0.2462, 0.222], ["H", 0.0873, 0.4507, 0.22], ["H", 0.4875, 0.3935, 0.2828], ["H", 0.1628, 0.8342, 0.9096], ["H", 0.9269, 0.6599, 0.8236], ["H", 0.6359, 0.1497, 0.8332], ["H", 0.8292, 0.2827, 0.8945]]}, "definitions": "The barrier for holes is the channel's valence edge less the insulator's, and that for electrons is the insulator's conduction edge less the channel's. By our own rule, the glass's valence edge passes over one filled level for every 20 anions, which in oxides usually puts it 0.2 to 0.7 eV under the highest, and with nitrogen can put it further. Its conduction edge passes over up to as many empty levels that are spread over fewer than ten atoms.", "run_times": ["r²SCAN and HSE06 on the channel in our DFT code, 2 runs (3 to 12 atoms): 24 to 45 s each on 16 vCPUs (AMD EPYC, Intel Xeon).", "melt, quench and vibrations of the glass with PET-MAD, 6 runs (105 atoms): 1,187 to 1,259 s each on 4 vCPUs (Intel Xeon).", "r²SCAN relaxation of the glass in our DFT code, 6 runs (105 atoms): 178 to 429 s each on 16 vCPUs (AMD EPYC, Intel Xeon).", "levels of the glass in our DFT code, once with HSE06 and twice with dielectric-dependent PBE0, 6 runs (105 atoms): 356 to 573 s each on 16 vCPUs (AMD EPYC, Intel Xeon).", "melt and quench of the film with PET-MAD, 16 runs (138 atoms): 2,014 to 2,903 s each on 4 vCPUs (AMD EPYC).", "relaxation of the sheet on the film with PET-MAD and D3, 16 runs (174 atoms): 457 to 804 s each on 4 vCPUs (AMD EPYC).", "r²SCAN+rVV10 relaxation of the stack in our DFT code, 16 runs (174 atoms): 129 to 276 s each on 16 vCPUs (AMD EPYC, Intel Xeon)."]}